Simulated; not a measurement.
{"formula": "Ru2AuGa3", "space_group": "P4/mmm", "property": "Mössbauer parameters", "of": {"nucleus": "197Au"}, "method": {"name": "r²SCAN", "program": "dft", "known_error": "Those of linear gold(I) were 11 to 38% too small, and those of square-planar gold(III) up to 1.9 mm/s off, most of all where the measured one is near zero."}, "notes": ["Spin–orbit coupling is left out, which can move the gradients at and beside Au. In our tests it moved some heavy elements' by next to nothing, and Bi's in Bi₂Se₃ by over half."], "structure": {"cell": {"a": 3.111, "c": 8.934}, "sites": [["Ru", "2g", 0, 0, 0.3322], ["Au", "1a", 0, 0, 0], ["Ga", "1d", 0.5, 0.5, 0.5], ["Ga", "2h", 0.5, 0.5, 0.1906]], "relaxed_in": "r²SCAN", "starting_structure": "a calculated one from the Alexandria database"}, "values": {"sites": {"Au": {"isomer_shift_mm_per_s": null, "quadrupole_splitting_mm_per_s": -2.21, "Vzz_1e21_V_per_m2": -20.8, "asymmetry": 0, "Vzz_axis": "along c (towards a neighbouring Ru)"}}}, "ground_state": {"method": "r²SCAN", "program": "dft", "energy_above_hull_meV_per_atom": 58, "magnetic_order": "none"}, "notes_on_the_results": {"notes": ["The parameters are for atoms at rest. Velocities are for the γ ray of 77.3 keV. The splitting has the sign of eQVzz, for the ground level's tabulated quadrupole moment Q of +547 mb (Stone, IAEA, INDC(NDS)-0833, 2021).", "At Au the isomer shift comes out as +2.41 mm/s.", "By Löwdin's projections in the DFT code, Au's d orbitals hold 9.58 electrons, and dxy + dx²−y² − (dxz + dyz)/2 − dz² is +0.04, with z along the axis of Vzz. These counts move charge from anions to cations, so they compare only between sites with like neighbours, and to about 0.03 electron. A positive imbalance makes Vzz more positive, but uneven p orbitals, which aren't counted, often outweigh it.", "The isomer shift is against a source in Pt, from the density at the nucleus by a straight line that is fitted to the measured shifts of 12 sites. It misses those by nearly a fifth of their range, so the shift isn't given as a value."]}, "run_times": {"this_property": ["r²SCAN single point with electric field gradients (6 atoms, 4,732 k-points): 47 s on 4 vCPUs (Intel Xeon).", "r²SCAN single point with electric field gradients on a coarser k-mesh as a check (6 atoms, 2,000 k-points): 36 s on 4 vCPUs (Intel Xeon).", "r²SCAN single point (6 atoms, 968 k-points): 18 s on 4 vCPUs (AMD EPYC).", "Together these used 6.7 vCPU-minutes."]}}